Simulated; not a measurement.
{"film": "amorphous In–Ga–Zn oxide (In:Ga:Zn = 3:1:2)", "defect": "one added H", "method": "Plane-wave PAW DFT in VASP 6.6.1, with the potentials In_d, Ga_d_GW, Zn, O and H, at 450 eV, in a periodic amorphous cell of about 72 metal atoms, made self-consistent at the one k-point (¼, ¼, ¼). Each run begins with a rough one in PBEsol, which in a charged cell gives a BRMIX warning, as it starts from neutral atoms. Every run is a single point at a structure that r²SCAN relaxed in our DFT code, in a cell that a learned potential had quenched. A defect's structure is a minimum from a search about one site. It needn't be the lowest there, nor its charge the stable one. The cell has one defect for about 100 O, and a uniform background cancels any charge. Its O are matched to the perfect film's by the least movement, which also names any vacant site, and a distance from the defect is from the nearest of that site and its H. r²SCAN and LAK are meta-GGAs, and HSE06 is a screened hybrid. A shift is a core electron's binding energy, as XPS sees it, less its element's mean in the perfect cell. An initial-state shift has no hole, and is that of the depth of r²SCAN's 1s level, for the metals too. A shift with the hole comes from the cost in total energy of taking an electron from one atom's O 1s, In 3d, Ga 2p or Zn 2p shell and out of the cell, while the valence electrons relax, without spin, and the atoms and the other core electrons are held. That cost less the 1s level's depth is set against its mean over eight O, or two atoms of that metal, drawn at random from the perfect cell, and the difference is added to the initial-state shift. A defect's cell is aligned with the perfect one on the levels of the half of the atoms that lie furthest from the defect. The atoms described are any hydroxyl's O, the nearest metal to any H on metal and, where electrons are trapped, the nearby metal or pair of metals whose spheres gain most s electrons in r²SCAN. Beside an H, those must also match the metals that hold the electrons in our DFT code. If that leaves no O or no metal, the most changed one is added, which is that within 4 Å whose 1s level the defect moves most, up or down. In, Ga and Zn count as bonded to O within 2.65, 2.35 and 2.5 Å, and to H within 2.45, 2.2 and 2.25, and H to O within 1.3.", "film's_making": "The film is modelled by 7 cubic, periodic and stoichiometric cells of 168 atoms, with no surface and no hydrogen of their own. A learned potential cooled each from a melt, at 10 K/ps from 1,900 to 700 K, at no pressure. 1 more of this film's cells was dropped for beginning to crystallise. r²SCAN relaxed the cells to zero pressure, though a cube keeps a shear stress of about 1 GPa, and aged them: it put a vacancy (neutral, and +2) or a proton at each O, or a hydride beside each metal atom, relaxed, undid that and relaxed again, and kept any form that was over 0.04 eV lower with no O–O or metal–metal bond. A wider search can still find lower ones. A sputtered or ALD film isn't made so, and its structure may differ.", "known_errors": "An initial-state shift can have the wrong sign beside a defect: in our first 450 or so defects, r²SCAN's hole added 0.4 to 1.0 eV at a hydroxyl, and took 0.3 to 1.0 eV from a metal with trapped electrons, 0.2 ± 0.1 from a hydride's metal and 0.1 ± 0.2 from an O beside a vacancy. Beside a charged defect that was alone, with no free carriers, the shifts would be roughly 0.2 eV higher for each positive charge and lower for each negative one, which can be 100% of them, and that isn't added. The few drawn atoms leave the zero of the shifts with a hole unsure by about 0.04 eV, or 8% of a shift of 0.5 eV. In five defects' cells, a cutoff of 600 eV or four k-points moved r²SCAN's shifts by at most 0.01 eV, or 2% of their mean size. Between gases, such shifts were within about 5% of those of PySCF with all electrons, though each metal had only two or three gases. No larger cell was tried, and no second code has repeated a film.", "lab_check": "Against hydroxyls' measured O 1s shifts in eight crystalline hydroxides and oxyhydroxides, r²SCAN's were 14% (0.16 eV) off on average, mostly too small, which passes our bar of 25%. LAK's and HSE06's were 12% off. In amorphous InGaZnO₄, ZnGa₂O₄ and ZnAl₂O₄, seven separations of O 1s from a metal's line, less the same in that metal's own oxide, were 92% (0.23 eV) off in r²SCAN, which misses that bar, though the sources themselves scatter by 0.1 to 0.3 eV. The shifts of metal–metal bonds in GaSe and InSe had the right sign and were 33% too small, but are too few for a test. No shift at a vacancy or a hydride was checked.", "series": "XPS shifts: added H atoms in amorphous In–Ga–Zn oxide (In:Ga:Zn = 3:1:2)", "cell": {"name": "cell 1, site 120", "atoms_with_no_defect": "In36 Ga12 Zn24 O96", "side_Å": 12.97, "film's_density_g/cm³": 6.19}, "charge": "−1", "hydrogen_is": "H on metal", "atoms_within_4_Å_of_the_defect_or_described_below,_by_their_numbers_in_this_cell,_xyz_in_Å": "H 168: 0.00 0.00 0.00; Zn 51: -1.38 0.36 1.13; In 28: -1.08 -0.84 -1.32; O 139: -1.53 -1.73 0.67; O 120: -1.23 2.09 0.04; O 115: 0.62 -1.33 -2.36; In 34: 0.38 2.53 -1.20; O 124: -0.29 0.48 2.79; O 143: 2.22 1.57 -1.02; O 145: -0.42 1.15 -2.64; Zn 70: 1.15 -0.83 2.78; O 117: 2.72 -0.29 1.60; O 107: -2.92 0.16 -1.38; Ga 44: 2.91 1.30 0.68; O 103: 1.73 2.54 1.45; Ga 40: 0.64 2.09 2.86; Ga 37: 1.90 -2.49 -1.84; In 0: -0.38 -3.52 1.04; Zn 64: -3.06 1.94 -0.76; O 122: 0.89 -3.57 -0.70; O 167: 1.22 -2.76 2.30; O 141: -3.10 0.52 2.21", "about_this_form": ["This form came from a search for H on metal, which usually isn't the lowest at this charge: in r²SCAN a hydroxyl beside a metal–metal bond is often lower."], "atoms": [{"line": "O 1s of atom 139", "is": "the most changed O within 4 Å", "neighbours_(and_how_many_O_each_metal_has)": "Zn at 1.88 Å (4 O), Zn at 2.14 Å (4 O), In at 2.16 Å (6 O), In at 2.23 Å (5 O)", "from_the_defect_Å": 2.4, "in_the_perfect_film": "Zn at 1.98 Å (4 O), Zn at 2.02 Å (4 O), In at 2.18 Å (5 O), In at 2.27 Å (6 O)", "moved_from_there_Å": 0.23, "initial-state_shift_in_r²SCAN_eV": -0.16, "of_which_the_change_from_the_perfect_film_eV": -0.68, "shift_with_the_hole_eV": {"r²SCAN": -0.24, "LAK": -0.27, "HSE06": -0.3}}, {"line": "Zn 2p of atom 51", "is": "the nearest metal to an H on metal", "neighbours": "O at 1.99, 2.05, 2.05 and 2.14 Å; H at 1.82 Å; nearest metal In at 2.74 Å", "from_the_defect_Å": 1.82, "in_the_perfect_film": "O at 1.96, 1.98, 1.99 and 2.02 Å; nearest metal In at 2.94 Å", "moved_from_there_Å": 0.21, "initial-state_shift_in_r²SCAN_eV": 0.12, "of_which_the_change_from_the_perfect_film_eV": -0.03, "shift_with_the_hole_eV": {"r²SCAN": -0.13, "LAK": -0.16, "HSE06": -0.18}}], "other_atoms_within_4_Å": {"columns": "the atom (and its neighbours), its distance from the defect in Å, its initial-state shift in r²SCAN, and the change in that from the perfect film, in eV", "rows": ["In 28 (5 O and 1 H, was 5 O) 1.90 -0.22 -0.47", "O 120 (In2Zn2) 2.43 -0.53 -0.38", "O 115 (In2Ga) 2.78 -0.54 -0.30", "In 34 (5 O) 2.83 -0.09 -0.09", "O 124 (InGaZn2) 2.85 0.26 -0.05", "O 143 (In2Ga) 2.91 -0.27 0.00", "O 145 (In3Zn) 2.91 -0.28 -0.22", "Zn 70 (4 O) 3.12 -0.13 -0.01", "O 117 (InGaZn) 3.17 -0.30 -0.02", "O 107 (InZn2) 3.24 -0.41 -0.26", "Ga 44 (4 O) 3.26 -0.25 0.02", "O 103 (Ga2Zn) 3.40 0.14 0.03", "Ga 40 (4 O) 3.60 -0.06 -0.03", "Ga 37 (4 O) 3.64 -0.46 -0.02", "In 0 (6 O) 3.69 -0.10 -0.18", "Zn 64 (4 O) 3.70 0.06 -0.17", "O 122 (In2Ga) 3.74 -0.32 -0.10", "O 167 (In3Zn) 3.80 0.20 -0.05", "O 141 (In2Zn) 3.85 -0.25 -0.15"]}, "initial-state_shifts_in_r²SCAN_of_the_cell's_96_O": {"mean_change_from_the_perfect_film_of_the_12_within_4_Å_eV": -0.18, "greatest_eV": {"here": 0.86, "at_the_same_sites_in_the_perfect_film": 0.81}, "number_over_+0.8_eV": {"here": 1, "at_the_same_sites_in_the_perfect_film": 1}}, "rough_addition_to_the_shifts_beside_the_defect_if_it_were_alone,_with_no_background_or_free_carriers,_as_a_point_charge_in_the_film's_calculated_static_permittivity_eV": -0.18, "mean_seconds_for_one_hole_on_16_vCPUs,_with_the_last_two_starting_from_r²SCAN's_orbitals": {"the start in PBEsol": 289, "r²SCAN": 445, "LAK": 778, "HSE06": 3014}, "run_times": ["r²SCAN ground state, with core levels and field gradients, in VASP, 2 runs (168 to 169 atoms): 458 to 529 s each on 16 vCPUs (AMD EPYC, Intel Xeon).", "single points with a core hole in r²SCAN, then LAK, then HSE06, in VASP, 2 runs (169 atoms): 3,976 to 5,079 s each on 16 vCPUs (AMD EPYC).", "LAK ground state, with core levels and field gradients, in VASP (169 atoms): 1,077 s on 16 vCPUs (AMD EPYC).", "HSE06 ground state, with core levels and field gradients, in VASP (169 atoms): 2,595 s on 16 vCPUs (Intel Xeon)."]}